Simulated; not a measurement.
{"formula": "HfTiF6", "space_group": "R-3m", "property": "magnetic ground state among collinear orders", "method": {"name": "r²SCAN+U (U = 1.4 eV on Ti)", "program": "dft", "known_error": "On oxides and halides with a U in our tests, it told rightly whether a magnet has a net moment or is an antiferromagnet in 158 of 184, missed measured ordered moments by 0.3 μB on average, and gave an order to 10 of 11 that really have none."}, "notes": ["The moments are spins alone, and a site's is that within a sphere whose radius is about 0.4 of its atom's shortest bond.", "The values with spin–orbit coupling rest on a further run, with no atom moved and the spins started along c. All the others leave it out.", "In our tests on five chlorides and bromides, the gap in r²SCAN with a U was up to 1.5 eV too narrow. We have tested no fluoride, whose gap may be several eV too narrow.", "With a U, an order of the d orbitals can distort a crystal far more than it really does."], "caution": "Some of these results are doubtful; see the notes after them.", "structure": {"cell": {"a": 5.86, "c": 14.165}, "sites": [["Hf", "3a", 0, 0, 0], ["Ti", "3b", 0, 0, 0.5], ["F", "18h", 0.1611, 0.8389, 0.0815]], "relaxed_in": "r²SCAN+U (U = 1.4 eV on Ti)", "starting_structure": "a calculated one from the Materials Cloud three-dimensional crystals database, as copied in the data set Massive Atomic Diversity"}, "values": {"magnetic_order": "antiferromagnetic", "kind_of_order_is_decided_in_this_method": true, "net_moment_μB_per_formula_unit": 0.0, "site_moments_μB": {"Ti": [1.41, -1.41]}, "with_spin_orbit": {"sizes_of_spin_moments_μB": {"Ti": 1.41}}, "without_it_on_the_same_k_points": {"sizes_of_spin_moments_μB": {"Ti": 1.41}}, "list_of_orders": [{"order": "the ground state's order (spins opposed in 1/3 of the Ti–Ti pairs at 5.81 Å)", "energy_meV_per_magnetic_atom": -1.7}, {"order": "spins opposed in 2/3 of the Ti–Ti pairs at 5.81 Å", "energy_meV_per_magnetic_atom": -1.5}, {"order": "spins opposed in all of the Ti–Ti pairs at 5.81 Å", "energy_meV_per_magnetic_atom": -1.4}, {"order": "parallel spins", "energy_meV_per_magnetic_atom": 0}]}, "ground_state": {"method": "r²SCAN+U", "program": "dft", "energy_above_hull_meV_per_atom": 33}, "notes_on_the_results": {"notes": ["By their coarse meshes of k-points, the list's energies can be several meV off.", "The crystal's structure is within 0.1 Å of space group Fm-3m.", "The crystal's relaxation began in space group Fm-3m with 8 atoms in the primitive cell, and didn't keep that symmetry.", "Spins are opposed in 1/3 of the Ti–Ti pairs at 5.81 Å and in 2/3 at 5.86 Å. The spins form alternating (−1 1 1) layers, 4.8 Å apart. In the usual cubic axes of the undistorted crystal, they are (111) layers.", "This is the lowest state found from five collinear starts. The list's distances and energies, per Ti, are from rougher runs with fewer k-points, on the structure relaxed from parallel spins. With the full k-points, and relaxed only where that promised a gain, this state lies 1.6 meV per Ti below parallel spins. The list leaves out the state without moments, which lies at +1886.", "The electrons with a U may settle in several states, and this is the lowest that a search found in this cell. The orbitals with a U have less symmetry than the starting structure, and the atoms were free to follow. A run that starts from free atoms' orbitals, with high parallel spins, ends instead in a metal. Before DFT's relaxation, which may have begun from a structure that a learned potential had relaxed, that lies 67 meV per atom above the lowest state that a search of the orbitals finds."]}}